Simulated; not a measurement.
{"formula": "Hg2GeO4", "space_group": "Fddd", "property": "electric field gradients and quadrupole couplings", "method": {"name": "r²SCAN", "program": "dft", "known_error": "These runs use's own PAW data, which differ from the ground state's."}, "notes": ["The gradients are for atoms at rest. Vzz is the tensor's principal value of largest size. A coupling is the size of eQVzz/h, for the isotope's tabulated quadrupole moment Q (Stone, IAEA, INDC(NDS)-0833, 2021).", "Spin–orbit coupling is left out, which can move the gradients at and beside Hg. In our tests it moved some heavy elements' by next to nothing, and Bi's in Bi₂Se₃ by over half.", "We haven't compared a gradient at Hg with measurement, so the known error doesn't cover it.", "The remaining notes are on the crystal's structure and ground state.", "The gap in r²SCAN is typically 20 to 30% too narrow, by our tests."], "caution": "Some of these results are doubtful; see the notes after them.", "values": {"sites": {"Hg": {"Vzz_1e21_V_per_m2": -50.4, "asymmetry": 0.28, "Vzz_axis": "towards a neighbouring O", "isotope": "201Hg", "quadrupole_coupling_size_MHz": 472, "highest_NQR_line_MHz": 239}, "Ge": {"Vzz_1e21_V_per_m2": 1.54, "asymmetry": 0.65, "isotope": "73Ge", "quadrupole_coupling_size_MHz": 7.3, "highest_NQR_line_MHz": 1.17}, "O": {"Vzz_1e21_V_per_m2": 10.3, "asymmetry": 0.85, "isotope": "17O", "quadrupole_coupling_size_MHz": 6.4, "highest_NQR_line_MHz": 1.73}}}, "structure": {"origin_choice": 2, "cell": {"a": 6.686, "b": 10.81, "c": 11.49}, "sites": [["Hg", "16f", 0.125, 0.4481, 0.125], ["Ge", "8a", 0.125, 0.125, 0.125], ["O", "32h", 0.0191, 0.272, 0.4589]], "relaxed_in": "r²SCAN", "starting_structure": "a measured one from the Crystallography Open Database"}, "ground_state": {"method": "r²SCAN", "program": "dft", "energy_above_hull_meV_per_atom": 2, "magnetic_order": "none"}, "notes_on_the_results": {"notes": ["Where the asymmetry is near 1, Vzz's sign and axis say little."]}, "run_times": {"this_property": ["r²SCAN single point with electric field gradients (14 atoms, 6×6×6 k-mesh): 20 s on 4 vCPUs (Intel Xeon)."]}}